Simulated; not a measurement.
{"formula": "Ba6BiB3S12", "space_group": "P2_1/c", "property": "relaxed structure and ground state", "method": {"name": "r²SCAN", "program": "VASP 6.6.1", "in_general": "The crystal is relaxed with density functional theory in VASP, a plane-wave PAW code, using r²SCAN, a meta-GGA functional, with spin. DFT starts from a learned potential's guess (PET-MAD or PET-OMat) where that lies near the starting structure, and from the starting structure too where the guess goes far. A few collinear magnetic orders are tried wherever a moment survives, and the relaxation keeps the starting symmetry unless such an order lowers it. All this is at 0 K, for perfectly ordered crystals, without zero-point energy, spin–orbit coupling, a Hubbard U or long-range dispersion forces. VASP gives the energies, forces and stresses, and our own optimiser moves the atoms and the cell, with the stress corrected for the finite cutoff.", "caveats": ["Spin–orbit coupling, which is left out, may narrow this gap. In our tests on 266 insulators with bismuth, pooled over methods from PBE and r²SCAN to hybrids and G₀W₀, it took 0.45 eV off the gap in the median, and up to 1.7."]}, "structure": {"cell": {"a": 12.993, "b": 21.239, "c": 8.483, "beta": 101.83}, "sites": [["Ba", "4e", 0.0117, 0.1567, 0.3637], ["Ba", "4e", 0.1095, 0.633, 0.6623], ["Ba", "4e", 0.2621, 0.082, 0.062], ["Ba", "4e", 0.2684, 0.0113, 0.5528], ["Ba", "4e", 0.3681, 0.6384, 0.4061], ["Ba", "4e", 0.4873, 0.6652, 0.968], ["Bi", "4e", 0.2591, 0.2475, 0.7372], ["B", "4e", 0.0567, 0.0068, 0.7681], ["B", "4e", 0.2415, 0.7214, 0.0278], ["B", "4e", 0.4716, 0.5305, 0.7336], ["S", "4e", 0.0784, 0.0169, 0.2422], ["S", "4e", 0.0927, 0.0853, 0.7088], ["S", "4e", 0.1052, 0.2054, 0.0286], ["S", "4e", 0.1454, 0.7336, 0.3912], ["S", "4e", 0.1631, 0.5473, 0.3474], ["S", "4e", 0.2277, 0.6364, 0.0326], ["S", "4e", 0.2623, 0.152, 0.4175], ["S", "4e", 0.338, 0.5563, 0.7319], ["S", "4e", 0.3545, 0.7426, 0.6584], ["S", "4e", 0.404, 0.2062, 0.1063], ["S", "4e", 0.4341, 0.0868, 0.8154], ["S", "4e", 0.4935, 0.5499, 0.2069]], "relaxed_in": "r²SCAN", "starting_structure": "a measured one from the Crystallography Open Database", "before_relaxation": {"space_group": "P2_1/c", "cell": {"a": 12.946, "b": 21.17, "c": 8.421, "beta": 101.69}, "sites": [["Ba", "4e", 0.0121, 0.1581, 0.3697], ["Ba", "4e", 0.1096, 0.6322, 0.659], ["Ba", "4e", 0.2637, 0.0824, 0.0614], ["Ba", "4e", 0.2684, 0.012, 0.5496], ["Ba", "4e", 0.369, 0.6377, 0.4052], ["Ba", "4e", 0.4862, 0.6665, 0.9697], ["Bi", "4e", 0.26, 0.247, 0.738], ["B", "4e", 0.057, 0.0057, 0.7698], ["B", "4e", 0.2371, 0.7207, 0.0279], ["B", "4e", 0.472, 0.5306, 0.7349], ["S", "4e", 0.0785, 0.0187, 0.2383], ["S", "4e", 0.0923, 0.0848, 0.7096], ["S", "4e", 0.1096, 0.2049, 0.0266], ["S", "4e", 0.135, 0.7372, 0.3934], ["S", "4e", 0.1645, 0.5486, 0.3459], ["S", "4e", 0.2303, 0.6353, 0.0316], ["S", "4e", 0.2629, 0.1525, 0.4189], ["S", "4e", 0.3371, 0.5563, 0.7297], ["S", "4e", 0.3468, 0.74, 0.659], ["S", "4e", 0.4086, 0.206, 0.1158], ["S", "4e", 0.4334, 0.0874, 0.8146], ["S", "4e", 0.4934, 0.5497, 0.2036]]}}, "values": {"volume_Å3_per_atom": 26.04, "density_g_per_cm3": 4.2, "formation_energy_eV_per_atom": -1.65, "cohesive_energy_eV_per_atom": 4.75, "band_gap_eV": 2.93, "least_direct_gap_eV": 2.94, "magnetic_order": "none"}, "measured": ["The calculation began from the structure of COD 4342933 (Li et al., Inorganic Chemistry, 2015, doi:10.1021/acs.inorgchem.5b00189)."], "notes_on_the_results": {"notes": ["Relaxed Ba₆BiB₃S₁₂: space group P2_1/c, 88 atoms in the primitive cell, 26.04 Å³ per atom, 4.20 g/cm³", "Neighbours: Ba1 has 9 S (8 at 3.11 to 3.48 and 1 at 3.96 Å). Ba2 has 9 S (8 at 3.20 to 3.42 and 1 at 3.95 Å) [1 more S at 4.51 Å]. Ba3 and Ba6 have 9 S at 3.17 to 3.70 Å. Ba4 has 8 S at 3.18 to 3.36 Å. Ba5 has 9 S at 3.11 to 3.51 Å. Bi has 5 S (3 at 2.57 to 2.62 and 2 at 3.39 to 3.42 Å) [BiS₃ trigonal pyramid; 1 more S at 3.60 Å]. B1, B2 and B3 have 3 S at 1.80 to 1.83 Å. S1, S2, S11 and S12 have 1 B at 1.81 to 1.83 Å and 4 Ba at 3.17 to 3.44 Å. S3 has 1 Bi at 2.58 Å and 4 Ba (2 at 3.30, 1 at 3.37 and 1 at 3.47 Å). S4 and S9 have 1 B at 1.80 to 1.82 Å and 5 Ba (4 at 3.11 to 3.51 and 1 at 3.95 to 3.96 Å). S5, S6 and S8 have 1 B at 1.82 Å and 5 Ba at 3.18 to 3.58 Å. S7 and S10 have 2 Bi (1 at 2.57 to 2.62 and 1 at 3.39 to 3.42 Å) and 4 Ba at 3.19 to 3.70 Å. The shortest Ba–B distance is 3.47 Å and Ba–Bi 3.92 Å.", "DFT ends in this structure both from the starting structure and from a learned potential's guess.", "Formation energy: −1.650 eV per atom, from bcc Ba (space group Im-3m), rhombohedral Bi (space group R-3m), α-rhombohedral B (space group R-3m) and orthorhombic S₈ (space group Fddd).", "Magnetism: no moments survive from a start with parallel spins.", "Band gap (r²SCAN): 2.93 eV, indirect, from the zone-boundary point k = (0.5, 0, 0) to a point near k = (0.06, 0, −0.12). At their nearest, the two edges' k-points lie 0.26 Å⁻¹ apart. The least direct gap is 2.94 eV, at a point near k = (0.06, 0, −0.12). Spin–orbit coupling, which is left out, may narrow this gap. In our tests on 266 insulators with bismuth, pooled over methods from PBE and r²SCAN to hybrids and G₀W₀, it took 0.45 eV off the gap in the median, and up to 1.7. Here k is in the reciprocal axes of the conventional cell."]}, "run_times": {"this_calculation": ["The learned potential PET-MAD, first guess at the structure, which DFT may not use (88 atoms): 37 s on 4 vCPUs (AMD EPYC).", "VASP, r²SCAN single point, 3 runs (88 atoms): from 37 min (4 k-points, spin-polarised, light settings) to 58 min (12 k-points) on 16 vCPUs (Intel Xeon), summing to 2.4 h.", "The learned potential PET-OMat, finite-difference Hessian to precondition DFT's relaxation, 3 runs (88 atoms): 26 to 35 s each on 4 vCPUs, summing to 92 s.", "VASP, r²SCAN relaxation, 3 runs (88 atoms, 3 steps): from 27 min (3 k-points) to 59 min (4 k-points) on 32 vCPUs (AMD EPYC), summing to 2.2 h.", "VASP, r²SCAN single point with band energies (88 atoms, 6 k-points, bands at 141 k-points): 5.5 h on 32 vCPUs (AMD EPYC).", "Together these used 287 vCPU-hours."]}}